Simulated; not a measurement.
{"material": "amorphous SiO₂/largely crystalline HfO₂ with an oxide layer of 50% Pb and 50% Ti", "family": "dipole layers between amorphous silica and largely crystalline hafnia", "design": {"dopant": "Ti", "codopant": "Pb", "share": 50}, "added_cations_1e14_per_cm2": {"Pb": 3.63, "Ti": 3.63}, "method": "Learned potentials made this structure. NEP89 quenched the two films, and PET-MAD relaxed them, and then, with every mass set to 25 u, melted the middle of the stack at 5000 K, held it at 3200 K for 4.5 ps, cooled it to 1400 K in 9 ps and then to 100 K, and relaxed it. r²SCAN at 500 eV (PAW, Γ point, dipole correction) then relaxed it for up to 12 steps, towards 0.12 eV/Å. Atoms tagged 0 stayed where the potentials put them, and those tagged 2 moved as one body. The undoped stacks' and crystalline oxides' values were calculated beforehand in the DFT code, with the same PAW files. A threshold shift is the vacuum step of a blank, which is the same stack with a layer of HfO₂, less this stack's.", "check_against_measurements": "This method missed its check: for six elements, differences between mean shifts were 0.32 V off, where 0.25 was allowed and predicting no change gives 0.44. That supports a large change's direction, and not its size. The other quantities are unchecked. No measured shift was compared for Pb. Measured with Ti alone, in other stacks: about +0.25 V for 1 nm of its oxide (Maeng et al., Applied Physics Letters 96, 082905, 2010).", "limits": "There is no silicon channel, gate metal or fixed charge, and the layer was put at the interface by hand. The potentials have no explicit long-range electrostatics. PET-MAD's energies favour large dipoles more than r²SCAN's do, so it probably exaggerates differences between layers. The slab's free faces can set its gap. The melt's height is fixed by an assumed volume for each oxide, which the added thickness mostly repeats.", "note": "This is one small glass. Its step scatters from glass to glass by 0.6 to 1.2 V, depending on the layer, so only the mean of many is a prediction. A state's shares are as the DFT code divides it among the atoms, and another division would give other shares.", "zero_of_the_shifts": "The blank only adds HfO₂ to HfO₂, which should shift nothing, yet its vacuum step lies 0.26 ± 0.05 V from that of the stack with no layer, for an unknown cause. So the zero of these shifts is unsure by about that much, and those from the blank were mostly more negative than the measured ones.", "threshold_shift_of_all_cells_V": {"mean": -0.456, "standard_error": 0.061, "cells": 127, "mean_from_the_stack_with_no_layer": -0.196}, "r2SCAN": {"vacuum_step_hafnia_less_silica_eV": -0.575, "slab_gap_eV": 3.423, "highest_filled_state_shares": {"Si": 0.0, "O": 0.92, "Hf": 0.04, "Pb": 0.02, "Ti": 0.02}, "lowest_empty_state_shares": {"Si": 0.0, "O": 0.22, "Hf": 0.03, "Pb": 0.01, "Ti": 0.73}, "threshold_shift_V": -0.965, "largest_force_left_eV_per_angstrom": 0.106, "dopants": {"Pb": {"effective_coordination_number": 3.82, "oxygen_bond_angstrom": 2.405, "share_of_its_oxygens_on_Si": 0.38, "share_of_its_oxygens_on_Hf": 0.75}, "Ti": {"effective_coordination_number": 3.95, "oxygen_bond_angstrom": 1.829, "share_of_its_oxygens_on_Si": 0.25, "share_of_its_oxygens_on_Hf": 0.81}}, "Si_O_Si_bridges": 44, "oxygens_on_one_Si": 8, "O_O_bonds": 0}, "structure_from_the_learned_potentials": {"cell_angstrom": [10.5, 10.5, 30.0], "elements": "Si O Si O O O O Si Si Si O Si Si O O O O O Si O O O Si Si O O Si O O Si Si O Si O O O O O Si O O Si O O O O O Si Si O O O O Si Si O O O O O O Si Si O O O O Si O Si O O O Hf Hf O Hf Hf O Hf Hf O O O O O O O O O Hf Hf Hf O O O O O O O Hf Hf Hf Hf O O O O Hf O O O Hf O O Hf O O O O O Hf O O O O O Hf O O O O Hf O Hf Hf Hf Hf O O O O O Hf O Pb O Ti O O O Ti O Pb Ti Pb O O O O O Pb Ti O", "tags": "11111001000011011001110101010110000100111000010100101100000111001011101122211121121121111122211112121112121211111212221211212212111211111211122111111111111111111111", "positions_angstrom": [[6.545, 6.824, 10.042], [3.074, 8.769, 13.323], [2.366, 4.691, 12.028], [4.386, 2.285, 10.163], [7.299, 0.456, 10.222], [4.228, 0.771, 6.329], [3.615, 0.023, 8.683], [0.217, 5.236, 10.048], [8.544, 1.323, 6.445], [1.654, 8.799, 6.949], [7.317, 7.693, 6.426], [6.32, 3.353, 6.481], [8.305, 5.451, 11.946], [6.901, 2.966, 10.483], [10.498, 6.438, 8.87], [6.836, 5.718, 11.228], [9.269, 4.906, 10.729], [3.289, 8.769, 6.78], [4.272, 9.977, 7.298], [7.222, 8.166, 10.668], [3.736, 0.699, 12.186], [8.799, 6.955, 12.402], [1.027, 1.058, 6.16], [5.646, 3.044, 9.45], [3.034, 5.487, 8.346], [5.236, 4.568, 9.263], [7.544, 6.204, 7.069], [0.627, 0.545, 12.54], [8.376, 9.32, 8.309], [6.327, 9.314, 14.572], [7.348, 1.647, 11.36], [3.107, 3.1, 7.455], [0.102, 6.146, 7.29], [7.594, 2.522, 5.896], [7.888, 10.376, 6.029], [2.521, 0.565, 14.458], [9.104, 5.886, 6.762], [1.35, 9.315, 8.491], [3.171, 1.757, 11.121], [9.901, 0.06, 10.101], [1.089, 5.507, 11.41], [2.081, 4.222, 7.99], [1.308, 1.248, 7.766], [0.946, 4.78, 6.983], [2.177, 1.953, 5.382], [2.488, 3.029, 11.929], [8.712, 1.345, 8.089], [7.919, 8.314, 12.144], [7.343, 9.203, 7.029], [6.665, 4.953, 6.488], [6.422, 1.573, 12.638], [1.139, 9.95, 5.902], [6.731, 8.469, 13.232], [4.091, 5.633, 9.595], [8.544, 0.18, 9.213], [5.803, 9.532, 7.421], [6.145, 2.661, 7.959], [0.892, 7.412, 6.641], [7.179, 6.339, 8.648], [8.905, 1.706, 11.833], [1.117, 4.019, 9.34], [3.615, 10.268, 13.528], [2.012, 0.276, 8.877], [4.918, 3.121, 5.644], [2.562, 5.063, 13.593], [10.025, 1.533, 5.8], [1.98, 1.063, 10.27], [9.784, 0.343, 11.705], [2.564, 7.055, 18.171], [3.613, 2.255, 6.155], [4.936, 7.015, 9.764], [8.961, 9.542, 12.279], [2.062, 9.682, 22.769], [9.068, 8.011, 23.899], [0.328, 5.574, 22.291], [5.039, 4.011, 18.614], [9.089, 2.689, 21.664], [8.001, 4.302, 15.518], [9.077, 4.585, 22.797], [3.319, 5.082, 18.4], [5.614, 7.837, 20.084], [7.318, 6.766, 24.027], [3.702, 6.159, 20.254], [7.445, 1.16, 21.43], [5.566, 1.619, 23.474], [7.838, 8.263, 18.256], [0.342, 3.736, 21.22], [7.806, 6.209, 16.197], [0.215, 1.216, 21.539], [3.84, 8.8, 20.545], [3.809, 0.283, 23.306], [7.31, 0.283, 23.318], [5.565, 8.019, 23.893], [7.244, 8.82, 20.69], [3.835, 3.608, 21.253], [5.633, 1.494, 19.652], [2.139, 1.658, 19.897], [3.82, 9.205, 24.609], [1.765, 9.621, 19.388], [9.068, 1.615, 23.49], [0.331, 0.631, 19.543], [1.327, 4.524, 15.305], [3.764, 0.19, 19.582], [3.828, 5.578, 22.289], [9.389, 9.746, 19.808], [2.067, 1.619, 23.471], [7.213, 6.331, 20.367], [2.057, 7.112, 22.093], [6.936, 4.765, 19.025], [3.947, 1.053, 21.487], [7.646, 3.692, 17.512], [5.059, 10.275, 14.285], [2.061, 2.68, 21.672], [5.578, 4.591, 22.786], [5.764, 6.521, 18.273], [0.307, 0.281, 23.316], [5.559, 7.111, 22.087], [3.818, 6.764, 24.03], [7.986, 2.265, 15.308], [0.314, 9.201, 24.618], [1.536, 4.266, 18.559], [7.296, 0.009, 19.538], [7.308, 9.204, 24.618], [0.934, 6.567, 15.578], [2.077, 4.589, 22.788], [0.318, 6.76, 24.036], [7.219, 3.747, 20.906], [7.333, 5.575, 22.289], [9.024, 5.26, 19.061], [3.153, 5.012, 16.374], [5.853, 8.277, 15.741], [5.567, 9.684, 22.757], [1.866, 0.751, 16.516], [0.363, 6.69, 20.476], [10.099, 3.778, 18.365], [9.039, 7.628, 19.892], [5.533, 2.541, 21.57], [2.064, 8.014, 23.898], [7.82, 0.674, 17.661], [5.533, 9.578, 18.928], [9.365, 2.28, 19.621], [9.071, 7.108, 22.091], [9.062, 9.678, 22.772], [2.127, 7.723, 20.098], [1.892, 2.597, 15.612], [4.469, 6.03, 14.881], [10.365, 7.697, 18.221], [0.925, 1.802, 13.987], [3.467, 0.728, 17.636], [10.378, 0.846, 15.136], [5.984, 4.249, 15.194], [1.138, 7.628, 17.062], [0.332, 1.375, 17.673], [5.644, 2.155, 17.238], [8.627, 0.809, 16.001], [0.968, 8.576, 13.95], [0.373, 3.475, 13.786], [10.045, 4.199, 16.351], [8.022, 4.556, 13.268], [7.677, 10.027, 15.103], [3.56, 5.262, 11.08], [5.726, 3.607, 12.993], [6.864, 7.441, 17.051], [1.43, 9.248, 16.244]]}, "structure_after_r2SCAN": {"cell_angstrom": [10.5, 10.5, 30.0], "elements": "Si O Si O O O O Si Si Si O Si Si O O O O O Si O O O Si Si O O Si O O Si Si O Si O O O O O Si O O Si O O O O O Si Si O O O O Si Si O O O O O O Si Si O O O O Si O Si O O O Hf Hf O Hf Hf O Hf Hf O O O O O O O O O Hf Hf Hf O O O O O O O Hf Hf Hf Hf O O O O Hf O O O Hf O O Hf O O O O O Hf O O O O O Hf O O O O Hf O Hf Hf Hf Hf O O O O O Hf O Pb O Ti O O O Ti O Pb Ti Pb O O O O O Pb Ti O", "tags": "11111001000011011001110101010110000100111000010100101100000111001011101122211121121121111122211112121112121211111212221211212212111211111211122111111111111111111111", "positions_angstrom": [[6.538, 6.877, 10.02], [3.139, 8.912, 13.349], [2.378, 4.758, 11.983], [4.365, 2.361, 10.109], [7.313, 0.488, 10.222], [4.228, 0.771, 6.329], [3.615, 0.023, 8.683], [0.213, 5.249, 10.041], [8.544, 1.323, 6.445], [1.654, 8.799, 6.949], [7.317, 7.693, 6.426], [6.32, 3.353, 6.481], [8.284, 5.525, 11.921], [6.901, 3.01, 10.464], [10.498, 6.438, 8.87], [6.817, 5.777, 11.207], [9.268, 4.951, 10.736], [3.289, 8.769, 6.78], [4.272, 9.977, 7.298], [7.223, 8.221, 10.628], [3.782, 0.793, 12.123], [8.762, 7.033, 12.385], [1.027, 1.058, 6.16], [5.652, 3.094, 9.434], [3.034, 5.487, 8.346], [5.263, 4.619, 9.215], [7.544, 6.204, 7.069], [0.661, 0.599, 12.487], [8.376, 9.32, 8.309], [6.327, 9.505, 14.495], [7.389, 1.704, 11.334], [3.107, 3.1, 7.455], [0.102, 6.146, 7.29], [7.594, 2.522, 5.896], [7.888, 10.376, 6.029], [2.544, 0.775, 14.377], [9.104, 5.886, 6.762], [1.35, 9.315, 8.491], [3.168, 1.828, 11.074], [9.918, 0.056, 10.072], [1.111, 5.578, 11.361], [2.081, 4.222, 7.99], [1.308, 1.248, 7.766], [0.946, 4.78, 6.983], [2.177, 1.953, 5.382], [2.473, 3.095, 11.879], [8.712, 1.345, 8.089], [7.905, 8.404, 12.107], [7.343, 9.203, 7.029], [6.665, 4.953, 6.488], [6.523, 1.626, 12.647], [1.139, 9.95, 5.902], [6.703, 8.631, 13.163], [4.112, 5.67, 9.563], [8.544, 0.18, 9.213], [5.803, 9.532, 7.421], [6.145, 2.661, 7.959], [0.892, 7.412, 6.641], [7.179, 6.339, 8.648], [8.966, 1.786, 11.738], [1.106, 4.023, 9.336], [3.639, 10.429, 13.503], [2.012, 0.276, 8.877], [4.918, 3.121, 5.644], [2.596, 5.172, 13.527], [10.025, 1.533, 5.8], [1.984, 1.105, 10.242], [9.812, 0.398, 11.666], [2.505, 7.289, 18.014], [3.613, 2.255, 6.155], [4.935, 7.066, 9.721], [8.966, 9.618, 12.251], [1.979, 9.933, 22.61], [8.985, 8.261, 23.74], [0.246, 5.825, 22.132], [4.973, 4.247, 18.449], [9.011, 2.94, 21.516], [7.961, 4.46, 15.42], [8.995, 4.835, 22.638], [3.239, 5.308, 18.262], [5.549, 8.088, 19.926], [7.236, 7.016, 23.868], [3.611, 6.401, 20.096], [7.364, 1.416, 21.28], [5.483, 1.869, 23.314], [7.775, 8.459, 18.119], [0.26, 3.994, 21.056], [7.728, 6.373, 16.056], [0.14, 1.475, 21.387], [3.765, 9.044, 20.386], [3.726, 0.534, 23.147], [7.227, 0.533, 23.159], [5.483, 8.27, 23.734], [7.171, 9.069, 20.549], [3.748, 3.865, 21.085], [5.552, 1.743, 19.505], [2.054, 1.913, 19.731], [3.738, 9.456, 24.45], [1.694, 9.869, 19.225], [8.986, 1.865, 23.33], [0.248, 0.864, 19.4], [1.309, 4.694, 15.217], [3.692, 0.427, 19.442], [3.746, 5.828, 22.13], [9.326, 9.967, 19.674], [1.985, 1.869, 23.312], [7.128, 6.572, 20.215], [1.974, 7.362, 21.934], [6.859, 5.004, 18.88], [3.855, 1.315, 21.333], [7.634, 3.879, 17.427], [5.086, 10.509, 14.247], [1.976, 2.927, 21.515], [5.496, 4.842, 22.627], [5.687, 6.747, 18.126], [0.225, 0.531, 23.157], [5.476, 7.362, 21.928], [3.735, 7.014, 23.871], [7.936, 2.416, 15.218], [0.231, 9.451, 24.459], [1.431, 4.526, 18.344], [7.224, 0.26, 19.418], [7.225, 9.454, 24.459], [0.887, 6.729, 15.441], [1.995, 4.839, 22.629], [0.236, 7.01, 23.877], [7.141, 3.994, 20.748], [7.251, 5.826, 22.13], [8.943, 5.532, 18.898], [3.134, 5.213, 16.245], [5.784, 8.466, 15.628], [5.485, 9.934, 22.598], [1.806, 0.915, 16.399], [0.296, 6.93, 20.318], [9.975, 4.02, 18.217], [8.972, 7.866, 19.74], [5.444, 2.794, 21.416], [1.982, 8.265, 23.739], [7.791, 0.888, 17.559], [5.475, 9.828, 18.787], [9.296, 2.517, 19.479], [8.988, 7.358, 21.932], [8.979, 9.929, 22.613], [2.053, 7.968, 19.934], [1.844, 2.77, 15.506], [4.476, 6.201, 14.74], [10.314, 7.945, 18.063], [0.917, 1.98, 13.87], [3.418, 0.944, 17.491], [10.35, 1.05, 14.997], [5.929, 4.361, 15.124], [1.081, 7.826, 16.901], [0.233, 1.534, 17.507], [5.574, 2.37, 17.096], [8.622, 0.99, 15.918], [0.986, 8.688, 13.789], [0.398, 3.665, 13.646], [9.982, 4.379, 16.19], [7.999, 4.626, 13.231], [7.694, 10.161, 15.046], [3.59, 5.295, 11.044], [5.686, 3.61, 12.984], [6.81, 7.629, 16.916], [1.386, 9.426, 16.053]]}, "run_times": ["melt and quench of 2 cells with the learned potential PET-MAD, 64 runs (164 atoms): 3,334 to 6,077 s each on 4 vCPUs (AMD EPYC).", "r²SCAN relaxation, 127 runs (164 atoms): 115 to 1,108 s each on 16 vCPUs (AMD EPYC, Intel Xeon).", "HSE06 single point, 4 runs (164 atoms): 477 to 693 s each on 16 vCPUs (AMD EPYC)."]}